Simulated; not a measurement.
{"formula": "Ca4Ag2Sn", "space_group": "R-3m", "property": "relaxed structure and formation energy", "method": {"name": "r²SCAN", "program": "dft", "known_error": "On alloys and other crystals with few anions or none in our tests, it missed measured formation enthalpies by 0.05 eV per atom and volumes by 1.5% on average. Its competing phases and elements may have used any of our builds. Put on one zero, their energies agreed within 0.13 meV per atom in nine of ten, but about one magnetic run in fifty ended in another state."}, "notes": ["A learned potential took the relaxation's first steps, and DFT finished it. No distortion of lower symmetry was looked for, except any that an order of spins or orbitals brings, so the crystal may be unstable against one.", "The values with spin–orbit coupling rest on a further run, with no atom moved. All the others leave it out.", "The hull is built from a list of measured and predicted phases of these elements, in the same method. Most of those were relaxed by a learned potential and then loosely by DFT, which in a few left the potential's cell as it was.", "In our tests the cohesive energies of 22 transition metals missed by 0.4 eV per atom on average, and a compound carries its elements' errors in proportion.", "The states at the Fermi level are averaged over about 0.1 eV.", "A label such as Ca1 counts that element's sites, in the structure's order.", "The formation energy is relative to fcc Ca, fcc Ag and grey Sn.", "Our list of phases has no other structure of this formula, so none was compared.", "r²SCAN puts grey tin, the reference for Sn, about 0.1 eV per atom too far below white tin, the metal (against the real difference in Mehl et al., arXiv:2010.07168). So a metal's formation energy can be about 0.1 eV too high for each Sn atom, as our fit to measured intermetallics also finds, with a wide scatter. That changes its energy above the hull only where elemental Sn is a competing phase."], "values": {"formation_energy_eV_per_atom": -0.399, "energy_above_hull_meV_per_atom": 105, "cohesive_energy_eV_per_atom": 2.87, "band_gap_eV": 0.0, "states_at_fermi_level_per_eV_per_atom": 0.28, "unenhanced_sommerfeld_coefficient_mJ_per_K2_per_mol_of_atoms": 0.65, "density_g_per_cm3": 4.06, "volume_Å3_per_atom": 28.92, "magnetic_order": "none", "formation_energy_with_spin_orbit_eV_per_atom": -0.399, "band_gap_with_spin_orbit_eV": 0.0, "states_at_fermi_level_with_spin_orbit_per_eV_per_atom": 0.28, "dimensions_of_bonding": 3, "is_polar": false, "nearest_neighbours_Å": {"Ca–Ag": 3.16, "Ca–Sn": 3.25}, "neighbours": {"Ca1": "4 Ag (1 at 3.16 and 3 at 3.23 Å), 1 Sn at 3.25 Å and 6 Ca (3 at 3.63 and 3 at 3.67 Å)", "Ca2": "4 Ag (3 at 3.16 and 1 at 3.28 Å), 3 Sn at 3.25 Å and 3 Ca at 3.67 Å", "Ag": "8 Ca (4 at 3.16, 3 at 3.23 and 1 at 3.28 Å) and 3 Sn at 3.69 Å", "Sn": "8 Ca at 3.25 Å and 6 Ag at 3.69 Å"}, "lowest_mixture_of_other_formulas": [{"formula": "CaAg", "space_group": "Pnma", "share_of_atoms": 0.571, "formation_energy_eV_per_atom": -0.308, "structure_is_by_analogy": true}, {"formula": "Ca2Sn", "space_group": "Pnma", "share_of_atoms": 0.429, "formation_energy_eV_per_atom": -0.766, "structure_is_from": "the Materials Project"}], "energy_above_that_mixture_meV_per_atom": 105}, "structure": {"cell": {"a": 5.24, "c": 25.544}, "sites": [["Ca", "6c", 0, 0, 0.1273], ["Ca", "6c", 0, 0, 0.3795], ["Ag", "6c", 0, 0, 0.2509], ["Sn", "3a", 0, 0, 0]], "relaxed_in": "r²SCAN", "before_relaxation": {"source": "a calculated one from the Alexandria database", "space_group": "R-3m", "cell": {"a": 5.271, "c": 25.72}, "sites": [["Ca", "6c", 0, 0, 0.127], ["Ca", "6c", 0, 0, 0.3791], ["Ag", "6c", 0, 0, 0.2501], ["Sn", "3a", 0, 0, 0]]}}, "notes_on_the_results": {"notes": ["The CaAg in the mixture lies 2 meV per atom below a measured form, which is in space group Cmcm (COD 1509163).", "No moments survive from a start with parallel spins.", "Its electrons could fill whole bands, but these overlap the next by at least 0.99 eV."]}, "run_times": {"relaxation_and_ground_state": ["The learned potential PET-MAD, first guess at the structure, which DFT may not use (7 atoms): 10 s on 4 vCPUs (AMD EPYC).", "r²SCAN single point, 4 runs (7 atoms): from 5 s (196 k-points, light settings) to 12 s (500 k-points) on 4 vCPUs (AMD EPYC), summing to 37 s.", "r²SCAN relaxation (7 atoms, 196 k-points, 5 steps): 20 s on 4 vCPUs (AMD EPYC).", "r²SCAN single point with band energies (7 atoms, 256 k-points, bands at 150 k-points): 7 s on 16 vCPUs (AMD EPYC).", "r²SCAN single point with density of states (7 atoms, 108 k-points, 864-point k-mesh for the density of states): 15 s on 4 vCPUs (AMD EPYC).", "r²SCAN+SOC single point with density of states (7 atoms, 108 k-points, 864-point k-mesh for the density of states): 19 s on 16 vCPUs (AMD EPYC).", "Together these used 12 vCPU-minutes."]}}